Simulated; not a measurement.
{"fragment": "CH3CNCH3", "formula": "C3H6N", "face": "RuAl(100)", "about": "Part of a network of reactions for the thermal atomic layer deposition of RuAl on itself. The slab was cut from the crystal at rev-vdW-DF2's lattice (a = 2.993 Å), and is 8.8 Å thick, with its lowest 57% of atoms held and Al outermost. In rev-vdW-DF2 it had the lowest surface energy of 8 endings of 5 low-index faces that aren't polar, each in its smallest cell, at chemical potentials midway between those of the film's equilibria with its two neighbouring solids. In rev-vdW-DF2's tests of this slab with Cl, CO and an adatom, a finer k-mesh than the energies' moved an energy of adsorption by up to 0.02 eV (0.9%), a wider cell (where the site was the same) by 0.02 eV (0.9%), and more held layers by 0.02 eV (1.2%), where the percentages are of those energies' mean size.", "method": "Plane-wave PAW DFT. rev-vdW-DF2 made the structures and vibrations, from starts that learned potentials proposed, and r²SCAN+rVV10, optB88-vdW and RPBE are single points on those structures. optB88-vdW is close kin to rev-vdW-DF2, so their agreement shows little, and RPBE has no dispersion, so it binds large fragments too weakly. A star marks what is adsorbed. Each fragment is alone in its cell on a clean face, where a film that grows is crowded and rough. Energies are electronic, with no zero-point energy unless they say so. The slab is Al48Ru36, with its lowest 48 atoms held, in a cell of 1.07 nm² by 25 Å, with a dipole correction. Its k-mesh is 2×2 shifted for structures and 3×3 for energies, which are extrapolated from a Gaussian smearing of 0.2 eV. Each energy had a search for lower electronic states. rev-vdW-DF2's also tested for a magnet, and the other methods have spin only where it found one. Free molecules and solids were relaxed in rev-vdW-DF2 too, in cells and meshes of their own, and each method has one cutoff for them and the slab. Atoms count as bonded within 1.22 times the sum of their covalent radii plus 0.1 Å, and hollows of different stacking aren't told apart. Wavenumbers are with the slab held still, so by the reduced mass the stretch of a bond to one of its atoms is too low, by up to about half where that atom is much the lighter.", "search": "The learned potential PET-MAD relaxed 112 starts, which were made by docking it at random sites. It then tried 64 changes to the lowest. Another learned potential relaxed 144 more starts. DFT relaxed 1 of the proposed structures.", "known_errors": ["Against 9 binding energies of H, O and small molecules on Ru, Rh and Ir, derived from measurements, the mean absolute error was 0.33 eV (29% of the mean size) in rev-vdW-DF2, 0.49 (43%) in r²SCAN+rVV10, 0.33 (29%) in optB88-vdW and 0.29 (25%) in RPBE. In rev-vdW-DF2, all of them were too strong. RPBE's error is mostly that of NH₃ and two alkanes, which it binds too weakly or not at all. In rev-vdW-DF2, 7 differences between them of over 0.2 eV (0.61 on average) were 25% off, and 100% had the right sign. So rev-vdW-DF2 missed our pass mark (0.2 eV and 25%, with differences under 50% off and 85% right in sign). Trends between faces are barely tested. No measured case had a halogen, a precursor or a large ligand, or was on Mo or a compound.", "A random 75 early fragments were searched again, about three times as hard and from another seed. In rev-vdW-DF2 that found a state over 0.1 eV lower (3% of a mean formation energy) in 6 of them, by at most 0.8 eV. The larger ones among them had had about 50 to 65 starts on PET-MAD, where later ones have 112."], "formation_energy_eV": {"reaction": "3 CH4(g) + NH3(g) → CH3CNCH3* + 4.5 H2(g)", "rev-vdW-DF2": 2.22, "r²SCAN+rVV10": 2.73, "optB88-vdW": 2.06, "RPBE": 3.24, "range": "1.18 eV, 46% of their mean size (0.67 eV without RPBE)", "signs": "agree"}, "in_rev-vdW-DF2": {"bonded": "C to 1 Al; N to 1 Al", "bonds_to_the_slab_Å": {"C5–Al(s)": [2.06], "N6–Al(s)": [2.0]}, "own_bonds_Å": {"C1–C5": 1.5, "C5–N6": 1.31, "N6–C7": 1.46}, "bader_charge_e": -0.96, "bader_charges_e": {"C1": -0.0, "C5": 0.05, "N6": -1.36, "C7": 0.31}, "work_function_eV": {"clean": 3.36, "with_it": 2.93}, "largest_move_of_a_slab_atom_Å": 0.2, "structure_Å": "C1 0.00 0.00 3.40; H2 -0.59 0.72 3.99; H3 -0.59 -0.92 3.29; H4 0.89 -0.24 4.01; C5 0.39 0.58 2.07; N6 1.11 1.67 2.03; C7 1.57 2.36 3.24; H8 2.21 1.70 3.85; H9 0.72 2.67 3.86; H10 2.14 3.25 2.95; Al(s) -0.09 -0.13 0.19; Al(s) 1.51 2.26 0.16"}, "run_times": ["a search for a fragment's poses with the learned potential PET-MAD (94 atoms): 449 s on 16 vCPUs (AMD EPYC).", "relaxations with a learned potential, and not DFT (94 atoms): 20 s on one shared H100.", "rev-vdW-DF2 relaxation of a slab, 2 runs (84 to 94 atoms): 28 to 150 s each on 16 vCPUs (AMD EPYC).", "rev-vdW-DF2 single point on a slab, with a search for lower electronic states, 3 runs (84 to 94 atoms): 19 to 270 s each on 16 vCPUs (AMD EPYC).", "r²SCAN+rVV10 single point on a slab, with a search for lower electronic states, 2 runs (84 to 94 atoms): 89 to 269 s each on 16 vCPUs (AMD EPYC).", "optB88-vdW single point on a slab, with a search for lower electronic states, 2 runs (84 to 94 atoms): 42 to 87 s each on 16 vCPUs (AMD EPYC, Intel Xeon).", "RPBE single point on a slab, with a search for lower electronic states, 2 runs (84 to 94 atoms): 21 to 41 s each on 16 vCPUs (AMD EPYC, Intel Xeon).", "rev-vdW-DF2 force constants of an adsorbate by finite differences in the DFT code, 2 runs (94 atoms): 410 to 1,531 s each on 16 vCPUs (AMD EPYC, Intel Xeon)."]}